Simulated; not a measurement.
{"film": "hydrogenated amorphous silicon carbonitride (SiCN:H) with 39% H", "guest": "Al", "method": "Plane-wave PAW DFT in our DFT code, at Γ, in fixed periodic cells with one added atom of the guest. Many starts were proposed by a learned potential, and r²SCAN found every structure here, with a cutoff of 330 eV, coarse grids and a held total spin. Energies are single points at those structures, with a free spin and the program's search for lower electronic states, in r²SCAN, r²SCAN+rVV10 and PBEsol at 570 eV, and in HSE06 and DD-PBE0 at 510 eV. (The cutoffs are smooth, and the program's warnings quote their upper ends, 10% higher.) Another method may prefer another site, spin or path than r²SCAN's. DD-PBE0 is PBE0 with 1/ε∞ of exact exchange, here 0.3. A full shell with a wide gap was tested for a magnetic state only in r²SCAN. There is no spin–orbit coupling, and no thermal or zero-point term. A cell's highest filled and lowest empty Kohn–Sham levels are given where they lie at the guest, shifted for its images, which can put them outside the gap.", "cells": "The film is modelled by 5 periodic cells, with no surface, which were chosen from 12 for a low energy and a wide gap. Each was built from chosen groups, with no dangling bond, by Wooten, Winer and Weaire's bond switching on our own rough springs, at a chosen 1.9 g/cm³, so its chemistry is assumed, and a deposited film has more defects. The learned potential PET-MAD-S 1.6 then relaxed each, with or without a brief anneal, and kept whichever of 50 or more local disturbances lowered it, and r²SCAN+rVV10 relaxed it to zero stress. This record uses 4 of them.", "check_against_measurements": "We found no measured energy of solution or charge level to check these against. Ten ions' bonds in silica, two silicate glasses and As₂Se₃ were a mean of 3.7% from those in X-ray absorption, and mostly too long, which missed our mark of 3%. The measured ions have compensating charges nearby, which these lack, and six are in a glass of another composition.", "known_errors": "Cells scatter by a median 0.14 eV, and in 10 trials another seed's first search moved the stablest energy by a mean of 0.15 eV (each about 6% of a typical one), and at worst by 0.65 eV. In cells four times as large, 9 energies at charge +1 moved by a mean of 0.02 eV (about 1%), 16 at +2 by 0.10 eV (2%), and 10 at higher charges by 0.25 eV (5%), and at worst by 0.53 eV. About a tenth of charged sites have a potential that is centred away from the guest, and can be further off. VASP's r²SCAN, at the same structures, differed from 21 energies of solution by a mean of 0.04 eV (1.5%). A search twice as hard found a site over 0.1 eV lower for 16 of 81 charges, and ended that much higher for 3. Real films have rarer and deeper sites, and other defects, than a few small cells do, and their density may differ.", "film_alone": {"atoms_in_a_cell": {"Si": 36, "N": 22, "C": 28, "H": 54}, "density_g_per_cm3": 1.89, "r²SCAN_permittivity_at_Γ_as_a_median_of_three_cells": {"static": 4.92, "optical": 3.31}, "gap_at_Γ_eV": {"r²SCAN": 4.04, "r²SCAN+rVV10": 3.95, "PBEsol": 3.52, "HSE06": 4.76, "DD-PBE0": 5.89}}, "definitions": "An energy of solution is that of moving one atom from its own crystal (fcc Al, relaxed in each semilocal method on a dense mesh), or from the vacuum, to the lowest site found in a cell. Any electrons go to or from the middle of that method's gap. A real contact sets another Fermi level, and each eV higher adds the charge × 1 eV, so a negative energy needn't mean that the metal dissolves. A charge is the whole cell's, and needn't be the guest's oxidation state. Its images are corrected by Kumagai and Oba's scheme. Charges from 0 to +3 were tried. A learned potential relaxed over 100 starts in a cell, in its voids and its bonds, and at each charge r²SCAN relaxed the lowest few and some others. In cell 3 r²SCAN also started from low sites found there for Ni. The guest replaces no atom, so a slow reaction with the film could end lower. A charge has values only if r²SCAN leaves no loose electron, hole or spin in the film in at least half of the cells, though the film's own bonds may take up or give a pair of electrons. A level under 0 or over the gap lies in a band. Two of the film's atoms count as bonded up to 0.33 Å over their covalent radii's sum, unless both are Si, Ge, B or P and they share two or more N, O or C neighbours. A bond is listed as broken or made only if their distance also changes by over 0.5 Å, and a metal's contacts with metals, Si or Ge aren't listed.", "stablest_charge_at_mid-gap": {"r²SCAN": "+1", "r²SCAN+rVV10": "+1", "PBEsol": "+1", "HSE06": "+1", "DD-PBE0": "+1"}, "its_mean_energy_of_solution_eV": {"from_its_crystal": {"r²SCAN": 0.33, "r²SCAN+rVV10": 0.22, "PBEsol": 0.43}, "from_the_free_atom": {"r²SCAN": -3.26, "r²SCAN+rVV10": -3.51, "PBEsol": -3.38, "HSE06": -3.17, "DD-PBE0": -3.25}}, "references'_moments_μB": {"the_free_atom": 1.0}, "mean_charge_levels_over_the_valence_edge_eV": {"r²SCAN": {"+3/+1": -0.29, "+1/0": 2.42}, "r²SCAN+rVV10": {"+3/+1": -0.28, "+1/0": 2.41}, "PBEsol": {"+3/+1": -0.27, "+1/0": 2.3}, "HSE06": {"+3/+1": 0.29, "+1/0": 3.02}, "DD-PBE0": {"+3/+1": 0.88, "+1/0": 3.63}}, "methods_agree_on": {"the_stablest_charge": true, "the_sign_from_its_crystal": true, "the_sign_from_the_free_atom": true}, "by_charge": {"0": {"mean_from_its_crystal_eV": {"r²SCAN": 0.73, "r²SCAN+rVV10": 0.66, "PBEsol": 0.97}, "mean_from_the_free_atom_eV": {"r²SCAN": -2.86, "r²SCAN+rVV10": -3.08, "PBEsol": -2.84, "HSE06": -2.53, "DD-PBE0": -2.57}, "r²SCAN_lowest_sites": {"cell 1": {"from_its_crystal_eV": 0.44, "film's_bonds_changed": {"broken": {"Si–N": 1, "N–H": 1}, "made": {"Si–H": 1}}, "neighbours_Å": "N 1.85, N 1.85, N 2.12", "guest's_Bader_charge_e": 1.77, "cell's_moment_μB": 1.0, "guest's_Hirshfeld_moment_μB": 0.58, "highest_filled_level": {"over_the_film's_valence_edge_eV": 1.41, "share_on_the_guest": 0.47}, "atoms_within_3.6_Å_of_the_guest_xyz": "N 0.31 0.41 -1.78; N 1.46 -0.99 0.55; N -1.47 -1.52 0.13; H -1.97 -1.33 1.00; Si 1.97 -2.06 -0.70; H -1.95 0.23 2.27; Si 1.46 -1.78 2.08; Si -0.65 -0.30 -3.05; Si -0.66 -3.13 0.39; Si 1.45 1.57 -2.44; H -1.85 2.72 -0.15; Si -2.64 -1.62 -1.23; H 1.10 -0.79 3.10; N -1.49 -1.75 -2.52; H 0.25 2.89 1.82; H 2.51 -1.38 -1.89; C 0.58 -3.30 -1.04; H -2.39 1.13 -2.32"}, "cell 2": {"from_its_crystal_eV": 0.38, "film's_bonds_changed": {"broken": {"Si–N": 1, "N–H": 1, "C–H": 1}, "made": {"Si–H": 1, "N–H": 1}}, "neighbours_Å": "N 1.84, N 1.88, N 1.91, C 1.97", "guest's_Bader_charge_e": 2.48, "cell's_moment_μB": 1.0, "guest's_Hirshfeld_moment_μB": 0.01, "atoms_within_3.6_Å_of_the_guest_xyz": "N 0.71 1.66 0.35; N -1.85 0.34 -0.03; N 0.65 -0.04 -1.80; C -0.02 -1.64 1.10; H -2.34 -0.53 0.12; H 0.23 -0.75 -2.39; H -1.00 -2.12 0.94; H 0.73 -2.40 0.96; N 2.70 -0.63 0.23; Si 2.35 -0.57 -1.44; Si 0.82 1.79 2.02; C -0.69 0.83 2.68; Si -2.14 1.26 1.48; H -1.20 -2.15 -1.53; Si 0.34 1.61 -2.48; Si -0.10 -0.97 2.83; H 2.51 -1.54 0.64; N -1.17 2.10 -1.86; Si -2.59 1.04 -1.67; Si 1.42 3.03 -0.37; H -1.37 3.13 0.30"}, "cell 3": {"from_its_crystal_eV": 1.56, "film's_bonds_changed": {"broken": {"Si–N": 1, "Si–C": 1}}, "neighbours_Å": "N 1.80, C 1.93, Si 2.40", "guest's_Bader_charge_e": 2.26, "cell's_moment_μB": 1.0, "guest's_Hirshfeld_moment_μB": 0.07, "highest_filled_level": {"over_the_film's_valence_edge_eV": 0.53, "share_on_the_guest": 0.07}, "lowest_empty_level": {"over_the_film's_valence_edge_eV": 2.38, "share_on_the_guest": 0.11}, "atoms_within_3.6_Å_of_the_guest_xyz": "N 0.23 1.64 -0.73; C -1.72 -0.13 0.87; Si 1.97 -1.35 0.20; H -0.75 -1.39 -2.12; Si -2.20 1.68 0.95; Si -1.34 -1.01 2.43; Si 1.55 2.52 0.05; H 1.47 -0.34 -2.55; Si -1.12 2.26 -1.62; N 0.21 -0.40 2.98; Si -2.53 -1.73 0.35; H -1.89 -2.42 -0.76; H 2.92 -1.24 -0.95; Si 1.81 0.31 2.77; C 1.76 2.05 1.96; N 1.52 0.59 -2.94; N -2.59 2.05 -0.69; N -1.03 2.94 1.33; C 2.85 -0.90 1.81; H -2.09 -0.43 -2.78; C -1.54 -1.36 -2.88"}, "cell 4": {"from_its_crystal_eV": 0.54, "film's_bonds_changed": {"broken": {"Si–C": 2}}, "neighbours_Å": "C 1.98, N 2.11, Si 2.48, Si 2.49", "guest's_Bader_charge_e": 2.09, "cell's_moment_μB": 1.0, "guest's_Hirshfeld_moment_μB": 0.13, "highest_filled_level": {"over_the_film's_valence_edge_eV": 1.34, "share_on_the_guest": 0.14}, "lowest_empty_level": {"over_the_film's_valence_edge_eV": 2.54, "share_on_the_guest": 0.15}, "atoms_within_3.6_Å_of_the_guest_xyz": "C 0.77 -1.35 1.22; N 1.20 1.42 1.01; Si -1.91 1.52 -0.42; Si 1.76 -0.23 -1.75; H 0.63 2.12 1.48; H 0.08 -1.94 1.83; Si 1.62 0.01 2.14; C 0.76 0.74 -2.84; Si 2.37 2.22 -0.15; C 3.09 0.68 -0.76; H -2.37 2.12 0.89; Si 2.10 -2.60 0.67; C -1.02 3.01 -1.36; Si 0.46 2.48 -2.41"}}}, "+1": {"mean_from_its_crystal_eV": {"r²SCAN": 0.33, "r²SCAN+rVV10": 0.22, "PBEsol": 0.43}, "mean_from_the_free_atom_eV": {"r²SCAN": -3.26, "r²SCAN+rVV10": -3.51, "PBEsol": -3.38, "HSE06": -3.17, "DD-PBE0": -3.25}, "r²SCAN_lowest_sites": {"cell 1": {"from_its_crystal_eV": 0.39, "charge_correction_in_that_eV": 0.31, "film's_bonds_changed": {"broken": {"N–H": 1}}, "neighbours_Å": "H 1.55, N 1.84, N 1.99, N 2.01", "guest's_Bader_charge_e": 2.43, "cell's_moment_μB": 0, "atoms_within_3.6_Å_of_the_guest_xyz": "H -0.72 1.25 0.59; N 1.54 -0.86 0.50; N 0.78 0.03 -1.83; N -1.35 -1.49 0.02; H -1.91 -1.35 0.87; Si 1.73 -1.46 -1.10; H -1.94 0.26 2.26; H -1.84 1.20 -2.16; Si -0.47 -3.10 0.27; Si 1.83 -1.96 1.79; Si -0.37 -0.39 -3.19; H -1.60 2.80 -0.30; Si -2.48 -1.63 -1.40; Si 1.81 1.49 -2.51; C 0.79 -3.12 -1.18; H 0.51 2.93 1.73; N -1.31 -1.77 -2.67; H -3.25 -0.38 -1.47"}, "cell 2": {"from_its_crystal_eV": -0.73, "charge_correction_in_that_eV": 0.33, "film's_bonds_changed": {"broken": {"Si–N": 1, "N–H": 1, "C–H": 1}, "made": {"Si–H": 1, "N–H": 1}}, "neighbours_Å": "N 1.84, N 1.90, N 1.93, C 1.97", "guest's_Bader_charge_e": 2.48, "cell's_moment_μB": 0, "atoms_within_3.6_Å_of_the_guest_xyz": "N 0.69 1.66 0.39; N 0.68 -0.01 -1.77; N -1.88 0.37 -0.17; C -0.07 -1.61 1.13; H -2.40 -0.50 -0.01; H 0.27 -0.71 -2.40; H -1.06 -2.08 1.00; H 0.66 -2.40 0.96; N 2.70 -0.63 0.28; Si 2.37 -0.57 -1.39; Si 0.83 1.79 2.06; H -1.13 -2.20 -1.45; Si -2.12 1.28 1.47; C -0.71 0.83 2.71; Si 0.40 1.65 -2.44; H 2.51 -1.54 0.69; Si -0.10 -0.96 2.87; N -1.10 2.26 -1.87; Si -2.50 1.29 -1.64; Si 1.44 3.03 -0.31; H -1.34 3.21 0.37; H 2.36 -1.96 -1.88"}, "cell 3": {"from_its_crystal_eV": 1.04, "charge_correction_in_that_eV": 0.33, "film's_bonds_changed": {"broken": {"N–H": 1}}, "neighbours_Å": "H 1.56, N 1.79, H 1.84, N 1.93", "guest's_Bader_charge_e": 2.41, "cell's_moment_μB": 0, "atoms_within_3.6_Å_of_the_guest_xyz": "H 0.24 -0.99 1.18; N -0.88 1.56 -0.13; H 1.41 1.13 0.34; N 0.10 -0.78 -1.76; H 1.08 -0.85 -2.05; Si 0.55 2.47 0.18; H -2.19 -0.16 1.69; Si -0.59 -2.49 -1.64; Si -2.18 2.06 -1.13; Si -0.80 0.20 -3.12; H 0.22 0.61 3.18; H -0.40 -3.15 0.78; H 1.18 -3.13 0.01; C 0.12 -3.37 -0.15; N -2.27 -2.14 -1.42; C -2.44 0.73 -2.38; N 1.05 3.15 -1.34"}, "cell 4": {"from_its_crystal_eV": 0.63, "charge_correction_in_that_eV": 0.28, "film's_bonds_changed": {"broken": {"N–H": 1}}, "neighbours_Å": "H 1.56, N 1.82, N 2.01, N 2.02", "guest's_Bader_charge_e": 2.42, "cell's_moment_μB": 0, "atoms_within_3.6_Å_of_the_guest_xyz": "H 1.36 -0.63 0.42; N -0.07 1.08 -1.47; N -1.43 1.23 0.68; N -1.63 -1.19 0.02; H 0.70 1.03 2.26; Si -1.48 1.95 -0.94; H -1.22 1.89 1.42; Si -2.35 -0.16 1.25; Si -0.08 0.21 -2.94; Si -2.48 -0.71 -1.51; C -1.23 -1.25 -2.76; Si 0.03 0.19 3.30; H 1.66 -1.16 2.65; H -0.79 -2.18 -2.41; H 2.35 -2.28 0.98; N 0.78 -1.35 3.11; C -1.81 -0.16 2.96; Si -1.83 -2.98 0.35; N -0.37 -3.30 1.16; H 2.15 -0.73 -2.74"}}}, "+2": {"mean_from_its_crystal_eV": {"r²SCAN": 2.88, "r²SCAN+rVV10": 2.72, "PBEsol": 2.78}, "mean_from_the_free_atom_eV": {"r²SCAN": -0.71, "r²SCAN+rVV10": -1.01, "PBEsol": -1.03, "HSE06": -0.65, "DD-PBE0": -0.68}, "r²SCAN_lowest_sites": {"cell 1": {"from_its_crystal_eV": 2.98, "charge_correction_in_that_eV": 0.89, "film's_bonds_changed": {"broken": {"N–H": 1}}, "neighbours_Å": "H 1.55, N 1.84, N 1.99, N 2.01", "guest's_Bader_charge_e": 2.43, "cell's_moment_μB": 1.0, "atoms_within_3.6_Å_of_the_guest_xyz": "H -0.72 1.24 0.59; N 1.54 -0.87 0.49; N 0.78 0.02 -1.83; N -1.35 -1.49 0.02; H -1.91 -1.35 0.87; Si 1.73 -1.45 -1.11; H -1.94 0.26 2.26; H -1.84 1.19 -2.16; Si -0.47 -3.10 0.26; H -1.59 2.79 -0.30; Si 1.84 -1.96 1.79; Si -0.37 -0.39 -3.19; Si -2.48 -1.63 -1.40; Si 1.82 1.47 -2.51; H 0.53 2.92 1.74; C 0.80 -3.13 -1.19; N -1.31 -1.77 -2.68; H -3.26 -0.39 -1.47"}, "cell 2": {"from_its_crystal_eV": 1.98, "charge_correction_in_that_eV": 1.13, "film's_bonds_changed": {"broken": {"Si–N": 1, "N–H": 1, "C–H": 1}, "made": {"Si–H": 1, "N–H": 1}}, "neighbours_Å": "N 1.85, N 1.90, N 1.92, C 1.97", "guest's_Bader_charge_e": 2.48, "cell's_moment_μB": 1.0, "atoms_within_3.6_Å_of_the_guest_xyz": "N 0.70 1.66 0.40; N 0.68 -0.01 -1.77; N -1.88 0.37 -0.16; C -0.06 -1.59 1.16; H -2.40 -0.50 -0.01; H 0.28 -0.70 -2.39; H -1.05 -2.06 1.04; H 0.67 -2.38 0.98; N 2.70 -0.62 0.29; Si 2.38 -0.56 -1.39; Si 0.82 1.77 2.07; H -1.16 -2.19 -1.42; Si -2.13 1.27 1.48; C -0.71 0.84 2.72; Si 0.41 1.65 -2.43; H 2.52 -1.54 0.69; Si -0.09 -0.95 2.89; N -1.09 2.27 -1.84; Si -2.50 1.30 -1.63; Si 1.44 3.03 -0.29; H -1.34 3.21 0.39; H 2.36 -1.96 -1.87"}, "cell 3": {"from_its_crystal_eV": 3.2, "charge_correction_in_that_eV": 1.29, "film's_bonds_changed": {"broken": {"Si–N": 2}, "made": {"Si–N": 1}}, "neighbours_Å": "N 1.80, N 1.84, N 2.00, N 2.10", "guest's_Bader_charge_e": 2.5, "cell's_moment_μB": 1.0, "guest's_Hirshfeld_moment_μB": 0.06, "highest_filled_level": {"over_the_film's_valence_edge_eV": -0.48, "share_on_the_guest": 0.03}, "lowest_empty_level": {"over_the_film's_valence_edge_eV": 1.57, "share_on_the_guest": 0.05}, "atoms_within_3.6_Å_of_the_guest_xyz": "N 0.58 -1.66 -0.41; N 0.90 0.93 1.32; N -1.57 0.10 1.22; N -0.53 0.65 -1.92; H 0.42 -2.41 0.25; Si -1.95 -0.50 -1.73; H -0.92 1.60 -1.93; Si -0.41 1.22 2.36; H 2.65 0.85 -0.29; Si 1.54 -1.97 -1.74; Si 2.48 1.47 1.04; H 0.67 -1.74 2.46; Si -1.79 -1.54 2.01; H 2.47 0.10 -1.92; N 1.86 -0.44 -2.54; H -1.75 -2.51 0.89; Si -3.11 0.81 0.41; Si 0.61 0.48 -3.38; H -1.95 2.93 0.06"}, "cell 4": {"from_its_crystal_eV": 3.35, "charge_correction_in_that_eV": 1.28, "film's_bonds_changed": "none", "neighbours_Å": "N 1.98, N 1.99, N 2.03", "guest's_Bader_charge_e": 1.73, "cell's_moment_μB": 1.0, "guest's_Hirshfeld_moment_μB": 0.62, "highest_filled_level": {"over_the_film's_valence_edge_eV": -1.15, "share_on_the_guest": 0.5}, "lowest_empty_level": {"over_the_film's_valence_edge_eV": 0.97, "share_on_the_guest": 0.48}, "atoms_within_3.6_Å_of_the_guest_xyz": "N -0.02 1.16 -1.60; N -1.64 -1.11 -0.13; N -1.46 1.30 0.53; H 0.70 1.03 2.04; H 0.79 1.78 -1.61; Si -2.38 -0.11 1.11; H -1.25 1.95 1.28; Si -1.55 2.04 -1.05; Si -2.49 -0.67 -1.66; Si -0.07 0.21 -3.14; Si 0.05 0.24 3.15; N -0.32 -3.12 1.06; C -1.78 -0.13 2.80; C -1.22 -1.20 -2.87; H -0.78 -2.13 -2.52; Si -1.81 -2.91 0.24; H 0.42 -3.41 0.43; H 2.54 -2.37 0.49; N 0.78 -1.31 3.19"}}}, "+3": {"mean_from_its_crystal_eV": {"r²SCAN": 4.95, "r²SCAN+rVV10": 4.75, "PBEsol": 4.49}, "mean_from_the_free_atom_eV": {"r²SCAN": 1.36, "r²SCAN+rVV10": 1.01, "PBEsol": 0.68, "HSE06": 1.0, "DD-PBE0": 0.89}, "r²SCAN_lowest_sites": {"cell 1": {"from_its_crystal_eV": 5.17, "charge_correction_in_that_eV": 2.74, "film's_bonds_changed": "none", "neighbours_Å": "N 1.91, N 1.95, N 1.97, N 1.97", "guest's_Bader_charge_e": 2.49, "cell's_moment_μB": 0, "atoms_within_3.6_Å_of_the_guest_xyz": "N 0.68 -0.73 1.63; N 1.23 1.17 -0.97; N -1.89 -0.54 0.00; N 1.05 -1.38 -0.93; H -2.44 0.14 0.54; Si 0.89 -2.30 0.57; N -0.59 -0.06 -2.50; H -0.25 1.81 1.86; H 1.64 2.03 -0.62; Si 2.50 -0.20 -0.96; Si -2.17 0.11 -1.75; Si 0.47 1.33 -2.64; Si 0.25 -1.63 -2.53; H -1.82 2.41 -0.74; Si 2.34 -0.23 2.25; Si -2.17 -2.17 1.09; H 0.83 2.98 1.01; C -0.73 -3.21 0.50; C 0.34 2.73 1.95; Si -0.26 -1.35 3.09; C 3.33 -0.34 0.67; C -2.56 1.89 -1.35"}, "cell 2": {"from_its_crystal_eV": 4.82, "charge_correction_in_that_eV": 2.7, "film's_bonds_changed": {"broken": {"Si–H": 1, "Si–C": 1}, "made": {"Si–N": 1}}, "neighbours_Å": "H 1.58, C 1.98, N 2.00, N 2.14", "guest's_Bader_charge_e": 2.41, "cell's_moment_μB": 0, "atoms_within_3.6_Å_of_the_guest_xyz": "H 1.40 -0.19 0.70; C -1.06 1.51 0.72; N -1.60 -1.19 -0.13; N 0.51 -0.91 -1.86; H 0.39 -1.56 1.97; Si -0.60 -2.22 -1.23; H 1.87 1.53 -1.01; Si 0.30 0.74 -2.80; Si -1.89 2.05 -0.86; N -1.23 1.34 -2.31; Si -1.96 -1.54 1.61; C -0.45 -1.50 2.67; Si -0.20 2.50 1.89; C 1.80 1.65 -2.11; N 0.08 -3.33 -0.08; H 2.45 -0.33 2.29; Si -2.82 1.19 1.43; H 2.95 -1.58 -0.46; Si -3.25 -0.61 -0.82"}, "cell 3": {"from_its_crystal_eV": 4.64, "charge_correction_in_that_eV": 2.78, "film's_bonds_changed": {"broken": {"Si–N": 1}, "made": {"Si–N": 2}}, "neighbours_Å": "N 1.80, N 1.90, N 2.03, N 2.10", "guest's_Bader_charge_e": 2.49, "cell's_moment_μB": 0, "atoms_within_3.6_Å_of_the_guest_xyz": "N 0.97 0.65 1.38; N -0.46 -1.69 -0.75; N -1.51 -0.17 1.34; N -0.67 0.53 -1.92; H -0.80 -2.40 -0.10; Si -1.82 -0.83 -1.72; Si -0.34 0.93 2.47; N 1.60 -0.61 -2.12; H -1.19 1.39 -2.06; Si 1.06 -2.15 -1.55; H 2.77 0.71 -0.21; Si 2.56 1.24 1.15; Si -3.05 0.48 0.58; H -1.90 2.59 0.17; Si -1.71 -1.81 2.17; Si 0.56 0.31 -3.28; H 2.60 -0.45 -2.08; H 0.74 -2.01 2.59; H 2.02 -2.67 -0.56; N -3.21 -0.10 -1.08; H -1.72 -2.84 1.10"}, "cell 4": {"from_its_crystal_eV": 5.16, "charge_correction_in_that_eV": 2.75, "film's_bonds_changed": "none", "neighbours_Å": "H 1.72, N 1.92, N 1.93, N 1.93", "guest's_Bader_charge_e": 2.46, "cell's_moment_μB": 0, "atoms_within_3.6_Å_of_the_guest_xyz": "H 0.41 1.59 0.52; N -0.69 -0.93 1.53; N -1.62 -0.57 -0.88; N 1.42 -1.21 -0.51; H 2.24 -0.98 0.04; H -1.59 1.89 -0.66; H 0.74 1.46 -2.01; Si -1.66 -1.98 0.34; Si 0.98 -1.37 2.22; C 2.17 0.10 1.82; Si -2.67 0.93 -0.25; Si 1.19 1.62 2.04; H 2.74 0.18 0.89; Si 1.84 -0.78 -2.20; C 1.74 1.07 -2.24; Si 1.11 -2.97 -0.03; Si -1.59 0.27 2.74; Si -1.33 -1.03 -2.71; N -0.61 -3.19 -0.20; H 2.45 1.57 -1.57; C 0.47 -1.67 -2.98; C -0.10 1.31 3.25; C -2.90 1.18 1.66"}}}}, "doubts": ["Some of these results are doubtful; see the notes after them."], "notes_on_the_results": {"doubts": ["At charge 0 in cell 2, in r²SCAN, r²SCAN+rVV10, PBEsol, HSE06 and DD-PBE0, an electron lies in the film, away from the guest.", "At charge +1 in cell 4, the film ends 0.07 eV lower in r²SCAN once the guest is taken out again, and that gain isn't counted.", "At charge +2 in cell 1, in r²SCAN, r²SCAN+rVV10, PBEsol, HSE06 and DD-PBE0, a hole lies in the film, or in a new bond between its anions.", "At charge +2 in cell 1, the program questions the state or energy in HSE06 and DD-PBE0 (gap_may_close).", "At charge +2 in cell 2, in r²SCAN, r²SCAN+rVV10, PBEsol, HSE06 and DD-PBE0, a hole lies in the film, or in a new bond between its anions.", "At charge +2 in cell 4, the film ends 0.07 eV lower in r²SCAN once the guest is taken out again, and that gain isn't counted.", "At charge +3 in cell 4, the film ends 0.07 eV lower in r²SCAN once the guest is taken out again, and that gain isn't counted."]}, "run_times": ["the guest's starting places, by geometry alone, 4 runs: 11 to 12 s each on 4 vCPUs (AMD EPYC).", "relaxations with a learned potential, and not DFT, 32 runs (141 atoms): 5 to 30 s each on one shared H100.", "relaxations at each charge, in r²SCAN at the searches' cutoff, in our DFT code, 4 runs (141 atoms): 777 to 1,599 s each on 8 vCPUs (AMD EPYC).", "relaxations at each charge, in r²SCAN at the searches' cutoff, in our DFT code, 6 runs (141 atoms): 50 to 472 s each on 4 vCPUs (AMD EPYC, AMD EPYC 9755, Intel Xeon).", "single points in r²SCAN, then r²SCAN+rVV10, then PBEsol, with the search for lower states, in our DFT code, 20 runs (140 to 141 atoms): 51 to 515 s each on 8 vCPUs (AMD EPYC, Intel Xeon).", "single points in HSE06, then DD-PBE0, with the search for lower states, in our DFT code, 20 runs (140 to 141 atoms): 12 to 43 s each on one H200.", "relaxations of the film with the guest taken out, in r²SCAN at the searches' cutoff, in our DFT code, 4 runs (140 atoms): 354 to 568 s each on 4 vCPUs (AMD EPYC, Intel Xeon).", "single points in r²SCAN, with the search for lower states, in our DFT code, 4 runs (140 atoms): 29 to 171 s each on 8 vCPUs (AMD EPYC, Intel Xeon).", "the free atom in r²SCAN, in our DFT code (1 atoms): 227 s on 8 vCPUs (AMD EPYC).", "the free atom in r²SCAN+rVV10, in our DFT code (1 atoms): 298 s on 8 vCPUs (AMD EPYC).", "the free atom in PBEsol, in our DFT code (1 atoms): 52 s on 8 vCPUs (AMD EPYC).", "the free atom in HSE06, in our DFT code (1 atoms): 107 s on 8 vCPUs (AMD EPYC).", "the free atom in DD-PBE0, in our DFT code (1 atoms): 128 s on 8 vCPUs (AMD EPYC).", "the guest's own crystal, relaxed in r²SCAN, in our DFT code (1 atoms): 9 s on 8 vCPUs (AMD EPYC).", "the guest's own crystal, relaxed in r²SCAN+rVV10, in our DFT code (1 atoms): 8 s on 8 vCPUs (AMD EPYC).", "the guest's own crystal, relaxed in PBEsol, in our DFT code (1 atoms): 6 s on 8 vCPUs (AMD EPYC)."]}